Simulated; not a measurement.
{"formula": "Cu6BeSnS8", "space_group": "F-43m", "property": "band gap", "method": {"name": "HSE06, without phonons or spin–orbit coupling", "program": "dft", "known_error": "In our tests HSE06 closed several narrow gaps, of up to 0.3 eV, and an optical one of 0.75 eV. A zero can also be false where the real crystal has a lower symmetry."}, "notes": ["The calculation keeps the crystal's symmetry, so it could miss a gap that needs orbitals or charges to order, or atoms to pair."], "structure": {"cell": {"a": 10.45}, "sites": [["Cu", "24f", 0.2394, 0, 0], ["Be", "4c", 0.25, 0.25, 0.25], ["Sn", "4d", 0.75, 0.75, 0.75], ["S", "16e", 0.1322, 0.1322, 0.1322], ["S", "16e", 0.6174, 0.6174, 0.6174]], "relaxed_in": "r²SCAN", "starting_structure": "a calculated one, made by putting other elements into a structure from the Materials Project or the Crystallography Open Database and relaxing it with the learned potential PET-OMat"}, "values": {"band_gap_eV": 0.0, "band_gap_with_spin_orbit_eV": null}, "ground_state": {"method": "r²SCAN", "program": "dft", "energy_above_hull_meV_per_atom": 38, "band_gap_eV": 0.0, "band_gap_with_spin_orbit_eV": 0.0, "magnetic_order": "none"}, "notes_on_the_results": {"notes": ["HSE06 with spin–orbit coupling wasn't run, since so plain a metal would have no gap with it either."]}, "run_times": {"this_property": ["HSE06 single point with band energies (16 atoms, 4×4×4 k-mesh, bands at 5 k-points): 91 s on 16 vCPUs (Intel Xeon).", "HSE06 single point (16 atoms, 4×4×4 k-mesh): 49 s on 16 vCPUs (Intel Xeon).", "Together these used 37 vCPU-minutes."]}}